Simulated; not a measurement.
{"formula": "MgMn2Au9", "space_group": "P4/mmm", "property": "orbital make-up of the electronic states", "method": {"name": "r²SCAN, with Löwdin's projections of the states", "program": "our DFT code", "known_error": "In our tests on 61 crystals, our DFT code and VASP agreed within 0.05 eV on a centre and 1 point on a share nine times in ten, but another choice of orbitals often changes a share by 10 to 60% of itself, and typically moves a centre by 0.1 eV, or by 0.3 for an early metal's d and 0.7 for a metal's p."}, "notes": ["Our DFT code projects the states on free atoms' orbitals, made orthogonal by Löwdin's method, and our own script averages over energy, so counts and shares are approximate.", "A shell's centre is the mean energy of the middle 80% of its filled states, over all its element's atoms, and its marks are the means around their 10% and 90% points. Its count includes its share of the bonds, so a formally empty shell has one too.", "Energies are from the Fermi level, and states are counted down to −12 eV. A shell may have gaps between its marks, so its centre is a mean and needn't be a level. Weight in a distant band can pull a mark far out, and the centre too.", "Densities of states are of both spins, and are converged to about 5%, except beside narrow peaks and in dips. Those at the Fermi level are averaged over about 0.1 eV, so beside a steep edge they take in its tail.", "These states are calculated without spin–orbit coupling, which would split Au 5d.", "The remaining notes are on the crystal's structure and ground state.", "r²SCAN can give a metal moments that are too large, or that the real one lacks, and can choose the wrong order."], "caution": "Some of these results are doubtful; see the notes after them.", "structure": {"cell": {"a": 4.1, "c": 12.273}, "sites": [["Mg", "1a", 0, 0, 0], ["Mn", "2g", 0, 0, 0.3335], ["Au", "1c", 0.5, 0.5, 0], ["Au", "2e", 0, 0.5, 0.5], ["Au", "2h", 0.5, 0.5, 0.3342], ["Au", "4i", 0, 0.5, 0.1679]], "relaxed_in": "r²SCAN", "starting_structure": "a calculated one from the Alexandria database"}, "values": {"filled_shells": {"Mn 3d": {"electrons_per_atom": 5.4, "centre_eV": -3.83, "lower_mark_eV": -5.8, "upper_mark_eV": -2.5}, "Au 5d": {"electrons_per_atom": 9.7, "centre_eV": -4.8, "lower_mark_eV": -6.6, "upper_mark_eV": -2.9}}, "states_at_the_fermi_level_per_eV_per_atom": 0.35, "mean_states_per_eV_per_atom_in_ranges_from_the_fermi_level": {"−1.5 to 0 eV": 0.27, "−0.3 to 0 eV": 0.36, "0 to 0.3 eV": 0.36, "0 to 1.5 eV": 0.44}, "shares_at_the_fermi_level_percent": {"Au 5d": 22, "Mn 3d": 14, "the rest": 64}, "states_at_the_fermi_level_per_eV_per_atom_of_its_element": {"Mn 3d": 0.3, "Au 5d": 0.1}}, "ground_state": {"method": "r²SCAN", "program": "our DFT code", "energy_above_hull_meV_per_atom": 39, "magnetic_order": "antiferromagnetic"}, "notes_on_the_results": {"notes": ["Within 1.5 eV of the Fermi level the density of states, per eV and atom and averaged over about 0.1 eV, is highest (0.68) at the upper end of that range. Within 1.5 eV of the Fermi level it is lowest (0.14) at −1.05 eV.", "The rest of the states lies in shells that aren't named, such as most elements' outer s, or in no orbital, as between the atoms. At the Fermi level it is so large that the named shells are a poor description. Most metals' empty p shells aren't projected on, so their neighbours' counts and shares take in part of that weight."]}, "run_times": {"this_property": ["Our DFT code, r²SCAN single point with density of states (24 atoms, 135 k-points, 768-point k-mesh for the density of states, spin-polarised): 3.8 min on 16 vCPUs (AMD EPYC)."]}}